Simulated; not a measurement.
{"title": "A matched pair for the selective deposition of Mo: MoCl₅, with SiMe₃(NMe₂) as the inhibitor, on Cl-terminated Si and on SiO₂", "precursor": "MoCl₅ [molybdenum pentachloride]", "inhibitor": "SiMe₃(NMe₂) [(dimethylamino)trimethylsilane]", "co-reactant": "H₂ [hydrogen]", "series": ["Selective deposition: MoCl₅ [molybdenum pentachloride], after SiMe₃(NMe₂) [(dimethylamino)trimethylsilane], on two surfaces. The first is each member in turn, and the second is amorphous SiO₂ with 4.1 OH per nm²"], "method": "Plane-wave PAW DFT, on periodic slabs. Learned potentials quenched any glass and proposed the poses and paths, and r²SCAN+rVV10 refined the lowest, so it gives the structures, bond lengths and charges. The other functionals' energies are single points on those structures, with hybrids only where the slab has a gap. A lower pose or path may exist, and only a few sorts of first reaction were searched. On a layer those were up to three sorts at what is left of the surface, and one attack on the inhibitor.", "known_errors": "Such calculations failed our test of whether they predict a measured selectivity. A kinetic rule, which we fixed beforehand, turned their energies into a call of growth on one surface, on the other, or with no selectivity. It was right for 22 of 50 published cases (44%), where always saying “no selectivity” is right for 25. Of the 25 selective cases it got 6 and had 3 backwards, and it called 9 of the other 25 selective. Where all the functionals agreed it was right for 19 of 38. On 24 further cases it got 11, as does that same guess. This tests the slabs, the energies and that rule together, and says nothing of any one energy's accuracy. The simpler comparisons of rates that are given here weren't tested themselves, and neither they nor the methods' agreement should be read as a forecast of whether or where a film grows. Each surface is one small, ideal patch, which is taken to stay as it is. A rate is that of the most reactive site that was found, however scarce, so a face with few such sites can seem as reactive as one with many. Steps, grain boundaries, dirt, later reactions, the precursor's decomposition in the gas and the growth of nuclei are left out, so a ratio of first steps' rates isn't a film's selectivity. This method's transition states missed our check against measurements: r²SCAN+rVV10 put 18 of 19, mostly of small molecules on silicon and metals, lower against the gas than experiments do, and was off by 0.38 eV on average (76% of their mean size, or 3.7 decades in a rate at 250 °C), and rev-vdW-DF2 by 0.30 eV (59%). A second check judged r²SCAN+rVV10's mean errors by pass marks that we fixed beforehand. Its measurements are mostly of small molecules, and its desorptions mostly of weakly bound ones, near 200 K. The 55 free-energy barriers to desorption from metals were 22% off, mostly too high, which passes, but is no better than guessing one value for all (rev-vdW-DF2 was 30% off, mostly too low, and misses). Without Au and Ag r²SCAN+rVV10's error is 32%, which would miss. The 31 on bare oxides and graphite were 18% off, which passes (rev-vdW-DF2 was 29% off, and misses). The 20 prefactors of desorption were 1.5 decades off, mostly too high, which only just passes, but is no better than guessing one value for all. The 16 free-energy barriers to a first reaction on metals were 26% off, mostly too low, which misses (rev-vdW-DF2 was 26% off, mostly too low, and misses). The 14 free-energy barriers to a layer's decomposition on metals were 51% off, mostly too high, which misses, and is no better than guessing one value for all (rev-vdW-DF2 was 50% off, and misses). The worst was four times too high, in a perfect layer that left its fragments no free site, and 3 more layers gave no value. The 10 chances that a precursor reacts at a collision were 4.2 decades off, too high in 8, which misses, and is no better than guessing one value for all (rev-vdW-DF2 was 4.0 decades off, too high in 8, and misses). About half of those references are our estimates from the dose that saturates a face, whereas the calculation is for its best site. The 12 chances that H₂ or CH₄ reacts at a collision with a metal were 1.6 decades off, too high in 12, which passes (rev-vdW-DF2 was 1.0 decades off, too high in 10, and passes). The 43 full layers' densities were 27% off, which misses. On metals the outcome was right for 42 of 43 molecules that react on heating, and 18 of 27 that leave whole, which misses. Another 5 of its slowest cases hadn't ended. No rate was checked for a precursor of Mo, Ru or Hf, on a native oxide, or for any precursor on a layer. The SiO₂ slab isn't in its lowest form. The values here count from the slab as it was prepared, unless they say otherwise.", "definitions": "Energies are electronic ones, in eV, with no zero-point term. A binding energy, a top and a reaction energy count from the surface and the molecule apart, and are negative where they lie lower. A reaction's top is its highest saddle, or what stands in for one, and its products may lie higher still. Its barrier is that top above the whole molecule's bound state, as it's given. No barrier was searched between that state and the gas or a path's start, so the desorption barrier is taken as the binding's size. A reaction's values are those of the site where its path was followed, and its product may lie lower at another. A table of the fastest reaction's rates takes each method's own fastest at each temperature. But on a layer each reaction's way in from the gas was followed too, and gives the top where it's the harder step. A layer's loss counts from the intact layer, with any co-reactant apart. It's that of one of the better-held molecules, so a weaker one may go sooner, and the last ones later. A method that has no value for it is given r²SCAN+rVV10's in the fates. Those and the uptakes are a freshly dosed layer's, before any co-reactant. A star marks what is bound to the surface, and ·H a molecule or ligand that has taken up a hydrogen.", "rates": {"about": "Rates are by transition-state theory, from each named method's energies on r²SCAN+rVV10's structures, with a value for each temperature. The spread is the range of the methods' logarithms. rev-vdW-DF2 and optB88-vdW are close kin, so their agreement shows little. Gases are ideal, with their translation, rigid rotation, symmetry number and spin. Calculated vibrations are r²SCAN+rVV10's harmonic ones, of the whole molecule and of the surface's light atoms that it engages. A small imaginary one counts as real, and any under 50 cm⁻¹ is raised to that. Vibrations from the clean face are r²SCAN+rVV10's harmonic ones for the same sort of state without the inhibitor, so they leave out any entropy that crowding takes. Estimated vibrations come from a rule of ours, which turns a gas's rigid motions into soft vibrations and is fitted to calculated ones, so their prefactors are only typical ones. On 919 calculated states, most of them outside that fit, it misses the free energy's thermal part by 12% on average (about 13-fold in a rate at 280 °C), and by far more with bulky ligands, so it's shifted to match a like calculated state where there is one. Every site is taken to cover 0.2 nm², to match the calculated one, to ignore its neighbours and to trap each molecule that strikes it while it's empty. Desorption follows from that by detailed balance. “At once” marks a constant over kT/h, about 10¹³ s⁻¹, where this theory fails and no spread is given. A reaction's rate is how fast an unreacted site is converted for good, if that were its only reaction. A product can fall back until its by-product leaves, or until a further step uses it up, which is assumed to take a second. Only the time that a site spends unreacted is counted, so a rate can exceed that step's. A layer's group that leaves as a molecule counts as lost only once it's in the gas. The rate includes the wait for a molecule, so it can't exceed the collisions, and methods that all reach that limit may still differ on the barrier. Tunnelling, other conformers and a weakly bound molecule's free gliding are left out, so the spread isn't the whole error. These are single steps on an ideal face, and not rates of growth.", "celsius": [250, 400, 550], "pressures_Pa": {"precursor": 10, "inhibitor": 100, "co-reactant": 100}}, "surfaces": {"Cl-terminated Si": {"is": "Si(100)-(2×1), with one Cl on each dimer atom", "slab's_band_edges_from_the_vacuum_eV": {"r²SCAN+rVV10": {"highest_filled": -6.22, "lowest_empty": -4.71}, "HSE06-D3(BJ)": {"highest_filled": -6.55, "lowest_empty": -4.6}}}, "SiO₂": {"is": "amorphous SiO₂ with 4.1 OH per nm²", "note": "This is one patch of 1.5 nm² of one glass, whose sites differ from each other and from other patches'. It has strained small rings, and hollows about 5 Å deep.", "slab's_band_edges_from_the_vacuum_eV": {"r²SCAN+rVV10": {"highest_filled": -8.15, "lowest_empty": -1.93}, "HSE06-D3(BJ)": {"highest_filled": -9.09, "lowest_empty": -1.75}}}}, "precursor_on_the_clean_surfaces": {"Cl-terminated Si": {"cell": "1.18 nm², 80 atoms before the gas, 2×2 k-points and 510 eV", "whole_molecule": {"held_by": "no bond or hydrogen bond, going by distances", "shortest_distances_Å": {"its Cl to the face's Cl": 3.6}, "binding_energy_eV": {"r²SCAN+rVV10": -0.4, "rev-vdW-DF2": -0.35, "optB88-vdW": -0.51, "HSE06-D3(BJ)": -0.52, "spread": "0.17 eV (43%)"}, "vibrations": "calculated", "desorption": {"log10_rate_constant_per_second": {"r²SCAN+rVV10": ["at once", "at once", "at once"], "rev-vdW-DF2": ["at once", "at once", "at once"], "optB88-vdW": [12.6, "at once", "at once"], "HSE06-D3(BJ)": [12.6, "at once", "at once"]}}}, "fastest_reaction_by_r²SCAN+rVV10_at_400_C": {"equation": "MoCl₅ → MoCl₅, which only trades Cl with the face, and is left with no bond to it", "doubts": ["Some of these results are doubtful; see the notes after them."], "sort": "a reaction in which the face's Si–Cl bond parts", "lengths_at_its_top_Å": {"Si–Cl, parting": 2.25, "Cl–Si, forming": 2.64}, "barrier_eV": {"r²SCAN+rVV10": 0.8, "rev-vdW-DF2": 0.73, "optB88-vdW": 0.72, "HSE06-D3(BJ)": 0.81, "spread": "0.09 eV (11%)"}, "top_eV": {"r²SCAN+rVV10": 0.41, "rev-vdW-DF2": 0.38, "optB88-vdW": 0.21, "HSE06-D3(BJ)": 0.3, "spread": "0.20 eV (49%)"}, "reaction_energy_eV": {"r²SCAN+rVV10": -0.36, "rev-vdW-DF2": -0.32, "optB88-vdW": -0.46, "HSE06-D3(BJ)": -0.45, "spread": "0.14 eV (39%)"}, "vibrations": "calculated", "log10_prefactor_per_second_at_400_C": 11.1, "notes_on_the_results": {"doubts": ["By r²SCAN+rVV10 at 400 °C its product mostly falls back, so its rate rests on the assumed further step, and would be higher if that is quicker.", "Its product is a neutral MoCl₅ with no bond to the face, which could desorb. That wasn't calculated, so its rate isn't that of anything's staying, and leaves out any escape before that product falls back."]}}, "other_reactions": [{"equation": "MoCl₅ → MoCl₄* + Cl*, opening one of the face's Si–Si bonds (one of its paths)", "doubts": ["Some of these results are doubtful; see the notes after them."], "r²SCAN+rVV10": {"top_eV": 1.25, "reaction_energy_eV": 0.84}, "notes_on_the_results": {"doubts": ["At 400 °C its product mostly falls back.", "The total spin changes on its way, and that crossing wasn't calculated.", "Its path passes through a reacted state 0.6 eV below its product in r²SCAN+rVV10, in which the new bonds aren't yet those of the equation. The reaction may stop there, and that earlier step has no rate of its own here.", "Its path passes through a neutral MoCl₄ with no bond to the face, and then climbs 0.99 eV. That molecule may desorb first, so this rate is an upper limit."]}}, {"equation": "MoCl₅ → MoCl₄* + Cl*, opening one of the face's Si–Si bonds (one of its paths)", "r²SCAN+rVV10": {"top_eV": 1.47, "reaction_energy_eV": 0.67}, "notes_on_the_results": {"doubts": ["At 400 °C its product mostly falls back."]}}]}, "SiO₂": {"cell": "1.45 nm², 101 atoms before the gas, 1×1 k-points and 540 eV", "whole_molecule": {"held_by": "1 bond between its Mo and the face's O and 1 hydrogen bond between its Cl and the face's H", "shortest_distances_Å": {"its Mo to the face's O": 2.28, "its Cl to the face's H": 2.11}, "bader_charge_of_the_bound_molecule_e": -0.04, "binding_energy_eV": {"r²SCAN+rVV10": -1.08, "rev-vdW-DF2": -0.9, "optB88-vdW": -1.18, "HSE06-D3(BJ)": -1.15, "spread": "0.28 eV (26%)"}, "vibrations": "calculated", "desorption": {"log10_prefactor_per_second_at_400_C": 17.6, "log10_rate_constant_per_second": {"r²SCAN+rVV10": [8.3, 10.4, 11.7], "rev-vdW-DF2": [10.0, 11.7, 12.8], "optB88-vdW": [7.4, 9.7, 11.1], "HSE06-D3(BJ)": [7.6, 9.9, 11.3], "spread": [2.6, 2.0, 1.7]}}}, "fastest_reaction_by_r²SCAN+rVV10_at_400_C": {"equation": "O–H* + MoCl₅ → O–MoCl₄* + HCl", "doubts": ["Some of these results are doubtful; see the notes after them."], "sort": "exchange of its Cl with the face's O–H", "lengths_at_its_top_Å": {"O–H, parting": 1.83, "H–Cl, forming": 1.31, "Mo–O, forming": 1.96}, "barrier_eV": {"r²SCAN+rVV10": 0.66, "rev-vdW-DF2": 0.6, "optB88-vdW": 0.56, "HSE06-D3(BJ)": 0.64, "spread": "0.10 eV (15%)"}, "top_eV": {"r²SCAN+rVV10": -0.41, "rev-vdW-DF2": -0.31, "optB88-vdW": -0.62, "HSE06-D3(BJ)": -0.51, "spread": "0.31 eV (76%)"}, "reaction_energy_with_the_by_product_in_the_gas_eV": {"r²SCAN+rVV10": -0.2, "rev-vdW-DF2": -0.15, "optB88-vdW": -0.4, "HSE06-D3(BJ)": -0.35, "spread": "0.25 eV (125%)"}, "the_same_with_the_product_settled_to_a_lower_form_which_the_rates_do_not_use_eV": {"r²SCAN+rVV10": -0.67, "rev-vdW-DF2": -0.5, "optB88-vdW": -0.65, "HSE06-D3(BJ)": -0.72, "spread": "0.22 eV (33%)"}, "desorption_barrier_of_the_by_product_eV": {"r²SCAN+rVV10": 0.34, "rev-vdW-DF2": 0.31, "optB88-vdW": 0.4, "HSE06-D3(BJ)": 0.37, "spread": "0.09 eV (26%)"}, "vibrations": "calculated", "log10_prefactor_per_second_at_400_C": 13.3, "notes_on_the_results": {"doubts": ["Another proposed path, which might be lower, came to nothing in DFT."]}}, "other_reactions": [{"equation": "MoCl₅ → MoCl₄* + Cl*", "no_result": "DFT followed it, but its top, its product or its rate was unsound, so its values are left out. As calculated it wasn't clearly faster than those that are given, though it might be."}]}}, "inhibitor_on_the_clean_surfaces": {"Cl-terminated Si": {"cell": "1.18 nm², 80 atoms before the gas, 2×2 k-points and 510 eV", "whole_molecule": {"held_by": "no bond or hydrogen bond, going by distances", "shortest_distances_Å": {"its N to the face's Cl": 3.03}, "binding_energy_eV": {"r²SCAN+rVV10": -0.47, "rev-vdW-DF2": -0.44, "optB88-vdW": -0.63, "HSE06-D3(BJ)": -0.49, "spread": "0.19 eV (40%)"}, "vibrations": "calculated", "desorption": {"log10_rate_constant_per_second": {"r²SCAN+rVV10": ["at once", "at once", "at once"], "rev-vdW-DF2": ["at once", "at once", "at once"], "optB88-vdW": [11.9, 13.0, "at once"], "HSE06-D3(BJ)": ["at once", "at once", "at once"]}}}, "fastest_reaction_by_r²SCAN+rVV10_at_400_C": {"equation": "Cl* + SiMe₃(NMe₂) → NMe₂* + SiMe₃Cl", "doubts": ["Some of these results are doubtful; see the notes after them."], "sort": "a swap of its NMe₂ for the face's Cl", "lengths_at_its_top_Å": {"Cl–Si, parting": 2.92, "Si–N, parting": 2.32, "Si–Cl, forming": 2.33, "N–Si, forming": 1.85}, "barrier_eV": {"r²SCAN+rVV10": 1.86, "rev-vdW-DF2": 1.84, "optB88-vdW": 1.87, "HSE06-D3(BJ)": 1.85, "spread": "0.03 eV (2%)"}, "top_eV": {"r²SCAN+rVV10": 1.4, "rev-vdW-DF2": 1.4, "optB88-vdW": 1.24, "HSE06-D3(BJ)": 1.36, "ωB97M-V": 1.07, "spread": "0.33 eV (24%)"}, "reaction_energy_with_the_by_product_in_the_gas_eV": {"r²SCAN+rVV10": -0.3, "rev-vdW-DF2": -0.27, "optB88-vdW": -0.3, "HSE06-D3(BJ)": -0.28, "ωB97M-V": -0.33, "spread": "0.06 eV (20%)"}, "desorption_barrier_of_the_by_product_eV": {"r²SCAN+rVV10": 0.28, "rev-vdW-DF2": 0.25, "optB88-vdW": 0.38, "HSE06-D3(BJ)": 0.32, "ωB97M-V": 0.32, "spread": "0.13 eV (46%)"}, "vibrations": "calculated", "log10_prefactor_per_second_at_400_C": 8.8, "notes_on_the_results": {"doubts": ["A stretch of its way has no located saddle, and a higher one may lie there."]}}, "log10_rate_of_the_fastest_reaction_per_site_per_second": {"r²SCAN+rVV10": [-17.7, -14.4, -12.2], "rev-vdW-DF2": [-17.7, -14.4, -12.2], "optB88-vdW": [-16.2, -13.2, -11.3], "HSE06-D3(BJ)": [-17.3, -14.1, -12.0], "spread": [1.5, 1.2, 0.9]}}, "SiO₂": {"cell": "1.45 nm², 101 atoms before the gas, 1×1 k-points and 540 eV", "whole_molecule": {"held_by": "1 hydrogen bond between its N and the face's H", "shortest_distances_Å": {"its N to the face's H": 1.61}, "its_most_stretched_bond": "Si–N, by 3%", "bader_charge_of_the_bound_molecule_e": 0.12, "binding_energy_eV": {"r²SCAN+rVV10": -1.08, "rev-vdW-DF2": -1.06, "optB88-vdW": -1.3, "HSE06-D3(BJ)": -1.18, "ωB97M-V": -1.06, "spread": "0.24 eV (22%)"}, "vibrations": "calculated", "desorption": {"log10_prefactor_per_second_at_400_C": 18.2, "log10_rate_constant_per_second": {"r²SCAN+rVV10": [8.8, 10.9, 12.2], "rev-vdW-DF2": [9.0, 11.1, 12.4], "optB88-vdW": [6.7, 9.3, 10.9], "HSE06-D3(BJ)": [7.9, 10.2, 11.7], "ωB97M-V": [9.1, 11.1, 12.4], "spread": [2.4, 1.8, 1.5]}}}, "fastest_reaction_by_r²SCAN+rVV10_at_400_C": {"equation": "O–H* + SiMe₃(NMe₂) → O–SiMe₃* + HNMe₂", "doubts": ["Some of these results are doubtful; see the notes after them."], "sort": "exchange of its NMe₂ with the face's O–H", "lengths_at_its_top_Å": {"O–H, parting": 2.16, "H–N, forming": 1.02, "Si–O, forming": 1.93}, "barrier_eV": {"r²SCAN+rVV10": 0.45, "rev-vdW-DF2": 0.48, "optB88-vdW": 0.43, "HSE06-D3(BJ)": 0.54, "ωB97M-V": 0.38, "spread": "0.16 eV (36%)"}, "top_eV": {"r²SCAN+rVV10": -0.64, "rev-vdW-DF2": -0.59, "optB88-vdW": -0.87, "HSE06-D3(BJ)": -0.64, "ωB97M-V": -0.68, "spread": "0.28 eV (44%)"}, "reaction_energy_with_the_by_product_in_the_gas_eV": {"r²SCAN+rVV10": -0.99, "rev-vdW-DF2": -0.92, "optB88-vdW": -1.02, "HSE06-D3(BJ)": -1.01, "ωB97M-V": -1.0, "spread": "0.10 eV (10%)"}, "desorption_barrier_of_the_by_product_eV": {"r²SCAN+rVV10": 0.51, "rev-vdW-DF2": 0.47, "optB88-vdW": 0.66, "HSE06-D3(BJ)": 0.54, "ωB97M-V": 0.54, "spread": "0.19 eV (37%)"}, "vibrations": "calculated", "log10_prefactor_per_second_at_400_C": 12.1, "notes_on_the_results": {"doubts": ["An approximate top stands in for its transition state, so its rate is rough.", "Its top is a saddle that a separate search of ours found, and wasn't converged again here."]}}, "log10_rate_of_the_fastest_reaction_per_site_per_second": {"r²SCAN+rVV10": [3.3, 2.4, 1.7], "rev-vdW-DF2": [2.8, 2.0, 1.4], "optB88-vdW": [5.1, 4.1, 3.2], "HSE06-D3(BJ)": [3.3, 2.3, 1.7], "ωB97M-V": [3.7, 2.6, 2.0], "spread": [2.3, 2.1, 1.8]}}}, "inhibitor_layers": {"Cl-terminated Si": {"no_layer": "No layer was built, since by r²SCAN+rVV10 the whole molecule leaves within a second even at 100 °C, and no reaction that was found would leave a lasting product within an hour at 1 kPa and up to 400 °C."}, "SiO₂": {"form": "a layer of SiC₃H₉ from SiMe₃(NMe₂), held by Si–O bonds, in place of some of the face's H (SiMe₃(NMe₂) + H* → SiC₃H₉* + C₂H₇N)", "molecules_in_the_cell": 4, "molecules_per_nm2": 2.8, "height_Å": 3.1, "bonds_to_the_face": {"Si–O": {"for_each_molecule": 1.0, "mean_Å": 1.67}}, "share_of_the_face_hidden_from_above": 0.79, "widest_opening_from_above_Å": 3.2, "widest_opening_with_one_missing_Å": 5.1, "face's_protons_left_in_the_cell": {"O–H": 2}, "energy_of_adding_the_first_eV": {"r²SCAN+rVV10": -1.06, "rev-vdW-DF2": -0.97, "optB88-vdW": -1.11, "HSE06-D3(BJ)": -1.12, "ωB97M-V": -1.06, "spread": "0.15 eV (14%)"}, "loss_by_heat": {"equation": "C₃H₉OSi* + H* → C₃H₁₀OSi", "doubts": ["Some of these results are doubtful; see the notes after them."], "top_eV": {"r²SCAN+rVV10": 1.49, "rev-vdW-DF2": 1.39, "optB88-vdW": 1.46, "HSE06-D3(BJ)": 1.59, "ωB97M-V": 1.52, "spread": "0.20 eV (13%)"}, "reaction_energy_with_the_by_product_in_the_gas_eV": {"r²SCAN+rVV10": 2.16, "rev-vdW-DF2": 1.95, "optB88-vdW": 2.21, "HSE06-D3(BJ)": 2.31, "ωB97M-V": 2.17, "spread": "0.36 eV (17%)"}, "vibrations": "calculated and estimated", "log10_rate_per_molecule_per_second": {"r²SCAN+rVV10": [-1.4, 2.0, 4.1], "rev-vdW-DF2": [-0.4, 2.7, 4.7], "optB88-vdW": [-1.5, 2.2, 4.3], "HSE06-D3(BJ)": [-2.5, 1.3, 3.5], "ωB97M-V": [-1.7, 1.8, 3.9], "spread": [2.1, 1.4, 1.2]}, "notes_on_the_results": {"doubts": ["Its top has no imaginary vibration among the atoms that were moved, so it's very flat, or needs more of the face to move.", "A path with a saddle 0.28 eV lower was passed over, for its poorer product or its other stages.", "The step C₃H₉OSi* + H* → C₃H₁₀OSi uses up a cell's 2 remaining acidic H, so by itself it can take at most 2 of its 4 molecules, and only thins the layer.", "The layer is crowded, in that its weakest molecule gains 0.4 eV less than a lone one in r²SCAN+rVV10. Any one molecule's loss can relieve that, so a fast loss may only thin the layer."]}}, "loss_by_H₂": {"equation": "C₃H₉Si* + H₂ → C₃H₁₀Si + H*", "doubts": ["Some of these results are doubtful; see the notes after them."], "top_eV": {"r²SCAN+rVV10": 2.46, "rev-vdW-DF2": 2.38, "optB88-vdW": 2.44, "HSE06-D3(BJ)": 2.45, "ωB97M-V": 2.59, "spread": "0.21 eV (9%)"}, "reaction_energy_with_the_by_product_in_the_gas_eV": {"rev-vdW-DF2": 1.13, "optB88-vdW": 1.4, "HSE06-D3(BJ)": 1.21, "ωB97M-V": 1.29}, "vibrations": "calculated", "log10_rate_per_molecule_per_second": {"rev-vdW-DF2": [-19.4, -14.2, -10.9], "optB88-vdW": [-20.0, -14.7, -11.3], "HSE06-D3(BJ)": [-14.7, -11.3], "ωB97M-V": [-21.4, -15.8, -12.2]}, "notes_on_the_results": {"doubts": ["The layer is crowded, in that its weakest molecule gains 0.4 eV less than a lone one in r²SCAN+rVV10. Any one molecule's loss can relieve that, so a fast loss may only thin the layer."]}}}}, "precursor_on_a_full_layer": {"SiO₂": {"note": "These take the layer as given, though r²SCAN+rVV10 doesn't show it to stay at 400 or 550 °C.", "cell": "1.45 nm², with 149 atoms in the slab and its layer, 1×1 k-points and a cutoff of 540 eV", "not_searched": ["The clean face's reaction MoCl₅ → MoCl₄* + Cl* wasn't searched here."], "whole_molecule": {"held_by": "no bond or hydrogen bond, going by distances", "shortest_distances_Å": {"its Cl to an inhibitor's H": 2.87}, "height_of_its_Mo_above_the_undisturbed_layer's_highest_heavy_atom_Å": 1.3, "bader_charge_of_the_bound_molecule_e": -0.01, "binding_energy_eV": {"r²SCAN+rVV10": -0.56, "rev-vdW-DF2": -0.51, "optB88-vdW": -0.76, "HSE06-D3(BJ)": -0.73, "spread": "0.25 eV (45%)"}, "vibrations": "estimated", "desorption": {"log10_rate_constant_per_second": {"r²SCAN+rVV10": [12.5, "at once", "at once"], "rev-vdW-DF2": [13.0, "at once", "at once"], "optB88-vdW": [10.6, 12.0, 12.8], "HSE06-D3(BJ)": [10.9, 12.2, 12.9], "spread": [2.4, null, null]}}}, "fastest_reaction_by_r²SCAN+rVV10_at_400_C": {"equation": "O–[C₃H₉Si]* + MoCl₅ → O–MoCl₄* + [C₃H₉Si]Cl, where the inhibitor's group is in square brackets", "sort": "an attack across the Si–O bond that anchors the inhibitor", "lengths_at_its_top_Å": {"Si–O, parting": 2.84, "Si–Cl, forming": 3.61, "Mo–O, forming": 1.97}, "barrier_eV": {"r²SCAN+rVV10": 1.67, "rev-vdW-DF2": 1.73, "optB88-vdW": 1.61, "HSE06-D3(BJ)": 1.74, "spread": "0.13 eV (8%)"}, "top_eV": {"r²SCAN+rVV10": 1.11, "rev-vdW-DF2": 1.22, "optB88-vdW": 0.86, "HSE06-D3(BJ)": 1.01, "spread": "0.36 eV (32%)"}, "reaction_energy_with_the_by_product_in_the_gas_eV": {"r²SCAN+rVV10": 0.11, "rev-vdW-DF2": 0.23, "optB88-vdW": 0.24, "HSE06-D3(BJ)": 0.0, "spread": "0.24 eV (218%)"}, "desorption_barrier_of_the_by_product_eV": {"r²SCAN+rVV10": 0.28, "rev-vdW-DF2": 0.19, "optB88-vdW": 0.57, "HSE06-D3(BJ)": 0.31, "spread": "0.38 eV (136%)"}, "vibrations": "estimated", "log10_prefactor_per_second_at_400_C": 12.2}, "log10_rate_of_the_fastest_reaction_per_site_per_second": {"r²SCAN+rVV10": [-12.0, -9.5, -7.8], "rev-vdW-DF2": [-13.1, -10.3, -8.5], "optB88-vdW": [-9.6, -7.6, -6.3], "HSE06-D3(BJ)": [-11.1, -8.7, -7.2], "spread": [3.5, 2.7, 2.2]}, "other_reactions": [{"equation": "O–H* + MoCl₅ → O–MoCl₄* + HCl", "doubts": ["Some of these results are doubtful; see the notes after them."], "r²SCAN+rVV10": {"top_eV": 1.68, "reaction_energy_with_the_by_product_in_the_gas_eV": 0.57}, "notes_on_the_results": {"doubts": ["Its saddle wasn't followed down to the reactants and the products."]}}]}}, "precursor_on_a_layer_with_one_molecule_missing": {"SiO₂": {"note": "These take the layer as given, though r²SCAN+rVV10 doesn't show it to stay at 400 or 550 °C.", "cell": "1.45 nm², with 137 atoms in the slab and its layer, 1×1 k-points and a cutoff of 540 eV", "not_searched": ["The clean face's reaction MoCl₅ → MoCl₄* + Cl* wasn't searched here."], "whole_molecule": {"held_by": "no bond or hydrogen bond, going by distances", "shortest_distances_Å": {"its Cl to the face's Si": 3.53}, "height_of_its_Mo_above_the_undisturbed_layer's_highest_heavy_atom_Å": 0.4, "bader_charge_of_the_bound_molecule_e": 0.0, "binding_energy_eV": {"r²SCAN+rVV10": -0.66, "rev-vdW-DF2": -0.58, "optB88-vdW": -0.86, "HSE06-D3(BJ)": -0.81, "spread": "0.28 eV (42%)"}, "vibrations": "estimated", "desorption": {"log10_prefactor_per_second_at_400_C": 16.5, "log10_rate_constant_per_second": {"r²SCAN+rVV10": [11.6, 12.7, "at once"], "rev-vdW-DF2": [12.4, "at once", "at once"], "optB88-vdW": [9.6, 11.2, 12.2], "HSE06-D3(BJ)": [10.1, 11.6, 12.5], "spread": [2.8, null, null]}}}, "fastest_reaction_by_r²SCAN+rVV10_at_400_C": {"equation": "O–H* + MoCl₅ → O–MoCl₄* + HCl", "sort": "exchange of its Cl with the face's O–H", "lengths_at_its_top_Å": {"O–H, parting": 1.31, "H–Cl, forming": 1.47, "Mo–O, forming": 1.99}, "barrier_eV": {"r²SCAN+rVV10": 0.84, "rev-vdW-DF2": 0.98, "optB88-vdW": 0.98, "HSE06-D3(BJ)": 1.0, "spread": "0.16 eV (19%)"}, "top_eV": {"r²SCAN+rVV10": 0.18, "rev-vdW-DF2": 0.41, "optB88-vdW": 0.12, "HSE06-D3(BJ)": 0.19, "spread": "0.29 eV (161%)"}, "reaction_energy_with_the_by_product_in_the_gas_eV": {"r²SCAN+rVV10": 0.12, "rev-vdW-DF2": 0.32, "optB88-vdW": 0.11, "HSE06-D3(BJ)": 0.03, "spread": "0.29 eV (242%)"}, "vibrations": "calculated and from the clean face and estimated", "log10_prefactor_per_second_at_400_C": 12.1, "notes_on_the_results": {"doubts": ["In DFT its products didn't keep the equation's bonds while they lay together on the surface, so only their energy apart is given."]}}, "log10_rate_of_the_fastest_reaction_per_site_per_second": {"r²SCAN+rVV10": [-2.1, -1.8, -1.5], "rev-vdW-DF2": [-4.3, -3.5, -3.0], "optB88-vdW": [-1.5, -1.3, -1.2], "HSE06-D3(BJ)": [-2.2, -1.9, -1.6], "spread": [2.8, 2.2, 1.8]}, "other_reactions": [{"equation": "O–[C₃H₉Si]* + MoCl₅ → O–MoCl₄* + [C₃H₉Si]Cl, where the inhibitor's group is in square brackets", "doubts": ["Some of these results are doubtful; see the notes after them."], "r²SCAN+rVV10": {"top_eV": 1.19, "reaction_energy_with_the_by_product_in_the_gas_eV": -0.05}, "notes_on_the_results": {"doubts": ["Its saddle wasn't followed down to the reactants and the products."]}}]}}, "comparison": {"about": "These are calculated steps on ideal slabs, and no forecast of whether or where a film grows, even where the methods agree. A rule that we built on such steps called 22 of 50 published cases of selective deposition rightly (44%), where always saying “no selectivity” gets 25. What follows comes from the same states as the rates above. The precursor's uptake is how often an empty site gains it for at least a second. Where the bound molecule stays that long, every collision is assumed to count, less any that a calculated saddle before that state turns back. Otherwise it's the collisions times the chance of its likeliest reaction that leaves its central atom there. It has a range where a product can fall back or carry that atom off, or where the whole molecule, if it ignored its neighbours, would fill most sites but leaves within a second, as the further step that uses that state up takes a second or no time. Where r²SCAN+rVV10 has a by-product leave within that second, its calculated exit is the further step, and gives no range. By our own criterion the inhibitor stays where a lone molecule takes the layer's form within 100 s at 100 Pa, and then can't return to the gas within a second. A form that loses an H to a metal, or an acidic one to a bare metallic nitride's N or a metal's adsorbed O (whose hop to the metal is assumed), stays instead unless it's over 0.2 eV uphill in free energy, with that H adsorbed or gone as H₂ at 0.1 Pa, and always where we lack the H's energy. The layer is then taken to be complete, unless heat removes one of its molecules, or takes one over the top of a scission on a metal (other than a β hydrogen's), within a second, which may only thin it, and the precursor then has no rate. Nor has it where a form that wouldn't last crosses such a top, or loses one of two fragments other than H, sooner than it returns to the gas. Otherwise, where no form stays the surface is taken to be clean, though a few molecules may still break there, and where only another form does, whose layer wasn't calculated, the precursor has no rate. A layer is full by our own cut-off on what a further molecule gains, and a missing molecule's site is as it was before the inhibitor came. Further bonds, cross-links and reactions of a molecule's leftover ligands are left out, and only a few sorts of loss were searched. A form that has given off a by-product is assumed not to return, though on a hydroxylated oxide it might, by taking a neighbouring OH's proton.", "the_inhibitor's_fate": {"Cl-terminated Si": {"r²SCAN+rVV10": ["reacts too slowly to stay", "reacts too slowly to stay", "reacts too slowly to stay"], "rev-vdW-DF2": ["reacts too slowly to stay", "reacts too slowly to stay", "reacts too slowly to stay"], "optB88-vdW": ["reacts too slowly to stay", "reacts too slowly to stay", "reacts too slowly to stay"], "HSE06-D3(BJ)": ["reacts too slowly to stay", "reacts too slowly to stay", "reacts too slowly to stay"]}, "SiO₂": {"r²SCAN+rVV10": ["stays", "is thinned by heat", "is thinned by heat"], "rev-vdW-DF2": ["stays", "is thinned by heat", "is thinned by heat"], "optB88-vdW": ["stays", "is thinned by heat", "is thinned by heat"], "HSE06-D3(BJ)": ["stays", "is thinned by heat", "is thinned by heat"], "ωB97M-V": ["stays", "is thinned by heat", "is thinned by heat"]}}, "log10_of_the_precursor's_uptake_on_Cl-terminated Si_over_that_on_SiO₂": {"without the inhibitor": {"r²SCAN+rVV10": ["-23.3 to -17.5", "-20.8 to -13.8", "-19.2 to -11.4"], "rev-vdW-DF2": ["-22.7 to -18.2", "-20.3 to -14.3", "-18.8 to -11.8"], "optB88-vdW": ["-23.3 to -18.3", "-21.4 to -15.0", "-19.8 to -12.5"], "HSE06-D3(BJ)": ["-20.5 to -14.7", "-18.8 to -11.8", "-17.6 to -9.8"], "spread": [3.6, 3.2, 2.7]}}, "at_400_C": {"the inhibitor": "By r²SCAN+rVV10, on Cl-terminated Si the inhibitor reacts too slowly to stay, and on SiO₂ it is thinned by heat. On SiO₂ the inhibitor's own barrier is rough, as its top is no saddle. On SiO₂ heat removes a better-held molecule of the layer in very roughly 10^-2 s (C₃H₉OSi* + H* → C₃H₁₀OSi, +2.2 eV), but that uses up the acidic H, and so only thins it. What that leaves can differ from the calculated gap.", "without the inhibitor": "By r²SCAN+rVV10, on Cl-terminated Si the precursor is taken up by reacting (MoCl₅ → MoCl₄* + Cl*, opening one of the face's Si–Si bonds (one of its paths)), at under 10^-10 s⁻¹. On SiO₂ the precursor is taken up by reacting (O–H* + MoCl₅ → O–MoCl₄* + HCl), at about 10^2 s⁻¹. On SiO₂ that reaction may have an easier way than the one that is given, so the rate may be too low. Its calculated uptake is at least tenfold faster on SiO₂ by all 4 methods."}}}